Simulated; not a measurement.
{"formula": "Sn(IO3)4", "space_group": "P-1", "property": "electric field gradients and quadrupole couplings", "method": {"name": "r²SCAN+rVV10", "program": "dft", "known_error": "In our tests on 74 crystals, 83 quadrupole couplings of various elements lay typically 10% from the measured ones, and within 25% four times in five, though small ones can be far off."}, "notes": ["The gradients are for atoms at rest. Vzz is the tensor's principal value of largest size. A coupling is the size of eQVzz/h, for the isotope's tabulated quadrupole moment Q (Stone, IAEA, INDC(NDS)-0833, 2021). A site's number counts its element's sites in the structure's order.", "Spin–orbit coupling is left out, which can move the gradients at and beside Sn and I. In our tests it moved some heavy elements' by next to nothing, and Bi's in Bi₂Se₃ by over half.", "The remaining notes are on the crystal's structure and ground state.", "The gap in r²SCAN+rVV10 is typically 20 to 30% too narrow, by our tests."], "structure": {"cell": {"a": 5.054, "b": 6.196, "c": 8.338, "alpha": 88.43, "beta": 88.81, "gamma": 89.26}, "sites": [["Sn", "1a", 0, 0, 0], ["I", "2i", 0.0142, 0.2946, 0.6544], ["I", "2i", 0.4969, 0.2293, 0.2598], ["O", "2i", 0.1435, 0.2515, 0.8605], ["O", "2i", 0.1585, 0.563, 0.6209], ["O", "2i", 0.2143, 0.0563, 0.2], ["O", "2i", 0.2672, 0.1377, 0.5533], ["O", "2i", 0.3057, 0.7996, 0.9261], ["O", "2i", 0.3479, 0.4818, 0.2094]], "relaxed_in": "r²SCAN+rVV10", "starting_structure": "a measured one from the Crystallography Open Database"}, "values": {"sites": {"Sn": {"Vzz_1e21_V_per_m2": -5.68, "asymmetry": 0.35}, "I1": {"Vzz_1e21_V_per_m2": -55.7, "asymmetry": 0.21, "Vzz_axis": "at 55° to its shortest bond (to O)", "isotope": "127I", "quadrupole_coupling_size_MHz": 926, "highest_NQR_line_MHz": 275}, "I2": {"Vzz_1e21_V_per_m2": -58.5, "asymmetry": 0.49, "Vzz_axis": "at 40° to its shortest bond (to O)", "isotope": "127I", "quadrupole_coupling_size_MHz": 973, "highest_NQR_line_MHz": 280}, "O1": {"Vzz_1e21_V_per_m2": 14.3, "asymmetry": 0.53, "isotope": "17O", "quadrupole_coupling_size_MHz": 8.83, "highest_NQR_line_MHz": 2.52}, "O2": {"Vzz_1e21_V_per_m2": 15.0, "asymmetry": 0.36, "isotope": "17O", "quadrupole_coupling_size_MHz": 9.32, "highest_NQR_line_MHz": 2.73}, "O3": {"Vzz_1e21_V_per_m2": 13.2, "asymmetry": 0.46, "isotope": "17O", "quadrupole_coupling_size_MHz": 8.19, "highest_NQR_line_MHz": 2.37}, "O4": {"Vzz_1e21_V_per_m2": 13.3, "asymmetry": 0.28, "isotope": "17O", "quadrupole_coupling_size_MHz": 8.23, "highest_NQR_line_MHz": 2.43}, "O5": {"Vzz_1e21_V_per_m2": 14.6, "asymmetry": 0.32, "isotope": "17O", "quadrupole_coupling_size_MHz": 9.04, "highest_NQR_line_MHz": 2.66}, "O6": {"Vzz_1e21_V_per_m2": 15.5, "asymmetry": 0.25, "isotope": "17O", "quadrupole_coupling_size_MHz": 9.61, "highest_NQR_line_MHz": 2.85}}}, "ground_state": {"method": "r²SCAN+rVV10", "program": "dft", "energy_above_hull_meV_per_atom": 4, "magnetic_order": "none"}, "notes_on_the_results": {"notes": ["By Löwdin's projections, I1's p orbital along the axis of Vzz holds 1.13 electrons, and the two across it 0.84 each on average; I2's p orbital along the axis of Vzz holds 1.10 electrons, and the two across it 0.84 each on average. These counts move charge from anions to cations, so they compare only between sites with like neighbours, and to about 0.03 electron. In our tests such counts followed large changes of a gradient, but not always those of about 10%."]}, "run_times": {"this_property": ["r²SCAN+rVV10 single point with electric field gradients (17 atoms, 144 k-points): 19 s on 16 vCPUs (AMD EPYC).", "r²SCAN+rVV10 single point (17 atoms, 144 k-points): 24 s on 16 vCPUs (AMD EPYC).", "Together these used 11 vCPU-minutes."]}}